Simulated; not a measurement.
{"formula": "Ga3Al5", "space_group": "Cmmm", "property": "optical response and colour of a metal", "method": {"name": "r²SCAN", "program": "dft", "known_error": "In our tests on 21 metals, its reflectance near 633 nm missed the measured one by 4 percentage points in the median, but by 19 to 28 in copper, TiN and AuAl₂, and in an earlier test by 38 in VN."}, "notes": ["The spectrum is that of independent particles, without local fields or spin–orbit coupling. The free electrons' damping isn't calculated, but taken as 0.1 eV. The transitions between bands are smeared by 0.1 eV, and their lifetimes, which would smooth peaks and dips, are left out.", "A reflectance is a flat surface's at normal incidence, and the colour is that of its mirror reflection in daylight. They and ε are means over polarisations. The film is free-standing and has that mean ε, and the sunlight is AM1.5G. The sphere is far smaller than the wavelength, and a value for a range is a mean over photon energy.", "The lowest plasmon is taken as the first energy at which ε₁ rises through zero with an ε₂ under 2, or under 5 if that zero is sharp. The strongest peak of energy loss can lie far higher. Over 8 eV ε₁ often grazes zero, so the plasmon can be many eV wide, and another zero could have counted. Its energy hasn't been tested against measurement."], "values": {"unscreened_plasma_energy_of_free_electrons_eV": 11.91, "least_unscreened_plasma_energy_over_polarisations_eV": 11.81, "polarisation_of_plasmon_and_onset": "none, as they are those of the mean ε", "lowest_plasmon_eV": 14.94, "interband_onset_eV": null, "reflectance_percent": {"450 nm": 93, "550 nm": 92, "633 nm": 92, "650 nm": 92}, "permittivity_at_633_nm": {"ε1": -64, "ε2": 24}, "interband_ε2": {"0.5 eV": 138, "0.75 eV": 56, "1 eV": 35, "1.25 eV": 39, "1.5 eV": 49, "2 eV": 21, "3 eV": 5.2, "5 eV": 1.0}, "plasmonic_quality_−ε1/ε2_at_633_nm": 2.6, "colour_CIELAB": {"L*": 97, "a*": 0, "b*": 0, "C*": 0}, "sunlight_absorbed_by_an_opaque_piece_percent": 8, "daylight_through_a_10_nm_film_percent": 7, "width_of_hyperbolic_range_eV": 0.0, "absorption_of_a_small_sphere_in_water_um2_per_um3": {"400 to 700 nm": 1.9, "700 to 1350 nm": 0.75}, "mean_interband_ε2_from_800_to_2500_nm": 53}, "structure": {"cell": {"a": 7.906, "b": 8.089, "c": 4.09}, "sites": [["Ga", "2a", 0, 0, 0], ["Ga", "4j", 0, 0.2564, 0.5], ["Al", "2b", 0.5, 0, 0], ["Al", "4e", 0.25, 0.25, 0], ["Al", "4h", 0.2476, 0, 0.5]], "relaxed_in": "r²SCAN", "starting_structure": "a calculated one from the Alexandria database"}, "ground_state": {"method": "r²SCAN", "program": "dft", "energy_above_hull_meV_per_atom": 75, "magnetic_order": "none"}, "notes_on_the_results": {"notes": ["The free electrons' plasma energy is 11.91 eV (11.8 along a, 11.8 along b and 12.1 along c). With the transitions between bands, the lowest plasmon lies at 14.94 eV, where the mean ε₁ rises through zero and ε₂, with the free electrons' part, is 0.04.", "Up to 8 eV, the mean ε₂ of the transitions between bands has a local peak of 52 at 1.4 eV. It is already over 1 at 0.3 eV, the lowest energy that is looked at, so no onset is given. A clear window, in which it stays under 1 just above the plasmon, is looked for only where the plasmon lies under 5 eV.", "At 633 nm, depending on the polarisation, it reflects 89% along a, 93% along b and 94% along c, a contrast of 4 points by the unrounded values.", "The absorption of a small sphere of it in water has no strong, clear peak between 0.5 and 5 eV, but rises to 17 μm² per μm³ by 5 eV. The sphere's plasmon needs ε₁ near −3.5 and a small ε₂."]}, "run_times": {"this_property": ["r²SCAN single point with independent-particle optics (8 atoms, 448 k-points, 112-point k-mesh for the optics, 70 bands, k·p interpolation between the k-points): 3.9 min on 4 vCPUs (Intel Xeon)."]}}